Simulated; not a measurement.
{"formula": "Rh14CuZn", "space_group": "P4/mmm", "property": "orbital make-up of the electronic states", "method": {"name": "r²SCAN, with Löwdin's projections of the states", "program": "our DFT code", "known_error": "In our tests on 61 crystals, our DFT code and VASP agreed within 0.05 eV on a centre and 1 point on a share nine times in ten, but another choice of orbitals often changes a share by 10 to 60% of itself, and typically moves a centre by 0.1 eV, or by 0.3 for an early metal's d and 0.7 for a metal's p."}, "notes": ["Our DFT code projects the states on free atoms' orbitals, made orthogonal by Löwdin's method, and our own script averages over energy, so counts and shares are approximate.", "A shell's centre is the mean energy of the middle 80% of its filled states, over all its element's atoms, and its marks are the means around their 10% and 90% points. Its count includes its share of the bonds, so a formally empty shell has one too.", "In our tests against measurement (in arXiv:1505.05245 and arXiv:2007.11150), r²SCAN put the d states of Zn and Cd 1.6 to 3.2 eV too high.", "Energies are from the Fermi level, and states are counted down to −12 eV, or −17 for Zn 3d. A shell may have gaps between its marks, so its centre is a mean and needn't be a level. Weight in a distant band can pull a mark far out, and the centre too.", "Densities of states are of both spins, and are converged to about 5%, except beside narrow peaks and in dips. Those at the Fermi level are averaged over about 0.1 eV, so beside a steep edge they take in its tail.", "The rest of the states lies in shells that aren't named, such as most elements' outer s, or in no orbital, as between the atoms. Most metals' empty p shells aren't projected on, so their neighbours' counts and shares take in part of that weight."], "values": {"filled_shells": {"Rh 4d": {"electrons_per_atom": 8.2, "centre_eV": -2.96, "lower_mark_eV": -5.4, "upper_mark_eV": -0.6}, "Cu 3d": {"electrons_per_atom": 9.7, "centre_eV": -2.66, "lower_mark_eV": -4.3, "upper_mark_eV": -1.2}, "Zn 3d": {"electrons_per_atom": 10.0, "centre_eV": -7.06, "lower_mark_eV": -7.2, "upper_mark_eV": -6.0}}, "states_at_the_fermi_level_per_eV_per_atom": 1.38, "mean_states_per_eV_per_atom_in_ranges_from_the_fermi_level": {"−1.5 to 0 eV": 1.34, "−0.3 to 0 eV": 1.23, "0 to 0.3 eV": 1.26, "0 to 1.5 eV": 0.9}, "shares_at_the_fermi_level_percent": {"Rh 4d": 90, "Cu 3d": 4, "the rest": 6}, "states_at_the_fermi_level_per_eV_per_atom_of_its_element": {"Rh 4d": 1.43, "Cu 3d": 0.85, "Zn 3d": 0.033}}, "structure": {"cell": {"a": 5.362, "c": 7.572}, "sites": [["Rh", "1a", 0, 0, 0], ["Rh", "1c", 0.5, 0.5, 0], ["Rh", "2e", 0, 0.5, 0.5], ["Rh", "2f", 0, 0.5, 0], ["Rh", "8r", 0.2494, 0.2494, 0.2487], ["Cu", "1b", 0, 0, 0.5], ["Zn", "1d", 0.5, 0.5, 0.5]], "relaxed_in": "r²SCAN", "starting_structure": "a calculated one from the Alexandria database"}, "ground_state": {"method": "r²SCAN", "program": "our DFT code", "energy_above_hull_meV_per_atom": 37, "magnetic_order": "none"}, "notes_on_the_results": {"notes": ["Within 1.5 eV of the Fermi level the density of states, per eV and atom and averaged over about 0.1 eV, is highest (1.58) at −1.00 eV. Within 1.5 eV of the Fermi level it is lowest (0.24) at the upper end of that range."]}, "run_times": {"this_property": ["Our DFT code, r²SCAN single point with density of states (16 atoms, 245 k-points, 1,296-point k-mesh for the density of states): 49 s on 16 vCPUs (Intel Xeon)."]}}